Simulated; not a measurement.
{"formula": "KBr", "space_group": "Fm-3m", "property": "the elastic constants, and the bulk, shear and Young's moduli, in a hybrid", "method": {"name": "small strains in a hybrid, starting from the crystal as relaxed in PBE0", "program": "dft", "run_in": "PBE0", "as_run": ["The DFT code strained the relaxed crystal in PBE0. Its stresses are corrected for a coarse k-mesh by runs of r²SCAN."], "in_general": "The crystal is strained slightly along each independent direction, in the hybrid that relaxed it and its own magnetic order. Each cell's atoms are relaxed on a coarse k-mesh, and r²SCAN's change of stress on a fine one corrects for that, except in a magnetic or correlated insulator, or where a strain nearly closes r²SCAN's gap. The moduli are Hill's means at 0 K. The DFT code relaxes the crystal and each strained cell's atoms, and gives the stresses. Our own scripts combine them and fit the constants."}, "notes": ["The DFT code strained the relaxed crystal in PBE0. Its stresses are corrected for a coarse k-mesh by runs of r²SCAN."], "structure": {"cell": {"a": 6.661}, "sites": [["K", "4a", 0, 0, 0], ["Br", "4b", 0.5, 0.5, 0.5]], "relaxed_in": "PBE0", "starting_structure": "a measured one from the Crystallography Open Database"}, "values": {"bulk_modulus_in_GPa": 14, "shear_modulus_in_GPa": 8, "Young's_modulus_in_GPa": 20}, "notes_on_the_results": {"notes": ["Elastic constants in GPa (atoms relaxed under strains of about 1%): C₁₁ = 32.7, C₁₂ = 5.1, C₄₄ = 5.4.", "A polycrystal, by Hill's mean: bulk modulus 14.3 GPa, shear modulus 8.0 GPa, Young's modulus 20.2 GPa, Poisson's ratio 0.26.", "Held at the hybrid's lattice and not its own, and with its atoms relaxed, r²SCAN gives a bulk modulus of 14.2 GPa and a shear modulus of 8.3 GPa."]}, "run_times": {"this_calculation": ["r²SCAN relaxation in a fixed cell for the elastic constants, 3 runs (2 atoms, 6×6×6 k-mesh, 1 step): 1 to 2 s each on 4 vCPUs (AMD EPYC), summing to 5 s.", "PBE0 relaxation in a fixed cell for the elastic constants, 2 runs (2 atoms, 4×4×4 k-mesh, 1 step): 3 s each on 16 vCPUs (AMD EPYC).", "r²SCAN single point for the elastic constants, 4 runs (2 atoms): from 1 s (4×4×4 k-mesh) to 1 s (6×6×6 k-mesh) on 4 vCPUs (AMD EPYC), summing to 4 s.", "Together these used 2.2 vCPU-minutes."]}}